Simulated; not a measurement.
{"film": "densified amorphous SiO₂", "guest": "Ta", "charge": "+1", "method": "Plane-wave PAW DFT in our DFT code, at Γ, in fixed periodic cells with one added atom of the guest. Many starts were proposed by a learned potential, and r²SCAN found every structure here, with a cutoff of 330 eV, coarse grids and a held total spin. Energies are single points at those structures, with a free spin and the program's search for lower electronic states, in r²SCAN, r²SCAN+rVV10 and PBEsol at 570 eV, and in HSE06 and DD-PBE0 at 510 eV. (The cutoffs are smooth, and the program's warnings quote their upper ends, 10% higher.) Another method may prefer another site, spin or path than r²SCAN's. DD-PBE0 is PBE0 with 1/ε∞ of exact exchange, here 0.43. A full shell with a wide gap was tested for a magnetic state only in r²SCAN. There is no spin–orbit coupling, and no thermal or zero-point term. A cell's highest filled and lowest empty Kohn–Sham levels are given where they lie at the guest, shifted for its images, which can put them outside the gap.", "cells": "The film is modelled by 5 periodic cells, with no surface, which were chosen from 12 for a low energy and a wide gap. Each was built from chosen groups, with no dangling bond, by Wooten, Winer and Weaire's bond switching on our own rough springs, at a chosen 2.7 g/cm³, so its chemistry is assumed, and a deposited film has more defects. The learned potential PET-MAD-S 1.6 then relaxed each, with or without a brief anneal, and kept whichever of 40 or more local disturbances lowered it, and r²SCAN+rVV10 relaxed it to zero stress. This record uses 2 of them.", "check_against_measurements": "This film and charge haven't been checked. In the method's main check, which it missed, singly charged ions' barriers in SiO₂ and As₂Se₃ were about a quarter too low. Six looser comparisons were from 56% too low to 31% too high, and four disputed or doubtful measurements were missed by factors of 2 to 9.", "known_errors": "Cells' barriers scatter by a median 21% of their mean. A missed chain leaves a barrier too high, and a missed site too low. Searched twice as hard from another seed, 11 barriers under 2.8 eV moved by a mean of 7% (37% at worst). Higher ones are usually too high: 11 moved by a mean of 12% (39% at worst), mostly downwards. The RPA, at r²SCAN's structures, differed from 113 full shells' barriers by a mean of 4%, and VASP's r²SCAN from 14 barriers by 1%. In cells four times as large, 9 barriers at charge +1 moved by a mean of 1.4%, and 3 other saddles weren't found again. Real films have rarer and deeper traps, and other defects, than a few small cells do.", "film_alone": {"atoms_in_a_cell": {"Si": 40, "O": 80}, "density_g_per_cm3": 2.57, "r²SCAN_permittivity_at_Γ_as_a_median_of_three_cells": {"static": 4.32, "optical": 2.33}, "gap_at_Γ_eV": {"r²SCAN": 6.37, "r²SCAN+rVV10": 6.26, "PBEsol": 5.62, "HSE06": 7.54, "DD-PBE0": 10.23}}, "definitions": "A cell's barrier is the highest top on the lowest chain of hops found that takes the guest from its lowest site to a site at least 10 Å away, and counts from the lowest site. The search, in r²SCAN, pulled the guest from the low sites in many directions, ran elastic bands between some of them, converged the saddles that mattered, and relaxed to both sides of each. The other methods were run only at the first site and r²SCAN's one or two highest tops, so they can miss their own highest. It's that atom's own barrier, with no field and no other defect. The charge is the whole cell's, and the barrier has no correction for its images. The film's strain energy is that of its atoms as they stand, with the guest taken away, over the untouched film. Its lasting change compares the last site with the first, each emptied and relaxed. Two of the film's atoms count as bonded up to 0.33 Å over their covalent radii's sum, unless both are Si, Ge, B or P and they share two or more N, O or C neighbours. A bond is listed as broken or made only if their distance also changes by over 0.5 Å, and a metal's contacts with metals, Si or Ge aren't listed.", "this_charge's_mean_energy_over_the_stablest_at_mid-gap_eV": {"r²SCAN": 0.0, "HSE06": 0.0}, "mean_barrier_eV": {"r²SCAN": 3.24, "r²SCAN+rVV10": 3.23, "PBEsol": 3.21, "HSE06": 3.25, "DD-PBE0": 3.32}, "methods_spread_percent_of_r²SCAN's": 3, "methods_agree_on_the_cells'_order": true, "rates": {"about": "log₁₀ of the rate a second of such a move, from each method's mean barrier, with an assumed prefactor of 10¹³ a second, no field, and the film and the charge unchanged. An error of 0.2 eV is 1.5 powers of ten at 400 °C.", "100 °C": {"r²SCAN": -30.8, "r²SCAN+rVV10": -30.6, "PBEsol": -30.4, "HSE06": -30.9, "DD-PBE0": -31.8, "r²SCAN's_slowest_and_fastest_cells": [-34.2, -27.3]}, "400 °C": {"r²SCAN": -11.3, "r²SCAN+rVV10": -11.2, "PBEsol": -11.0, "HSE06": -11.3, "DD-PBE0": -11.9, "r²SCAN's_slowest_and_fastest_cells": [-13.2, -9.3]}}, "by_cell": {"cell 1": {"search": "7 paths that a learned potential proposed, 660 pulls (78 of them drawing together atoms of the film that had lost a bond) and 24 bands met 296 sites and 45 converged saddles, in 21,736 force calls, of which the last 8,018 gained little or nothing.", "barrier_eV": {"r²SCAN": 2.98, "r²SCAN+rVV10": 2.97, "PBEsol": 2.7, "HSE06": 3.02, "DD-PBE0": 3.2}, "r²SCAN": {"lowest_site": {"film's_bonds_changed": {"broken": {"Si–O": 1}}, "neighbours_Å": "O 1.83, O 2.20, O 2.29, Si 2.58, O 2.62", "guest's_Bader_charge_e": 1.76, "cell's_moment_μB": 2.0, "guest's_Hirshfeld_moment_μB": 1.58, "highest_filled_level": {"over_the_film's_valence_edge_eV": 2.49, "share_on_the_guest": 0.69}, "lowest_empty_level": {"over_the_film's_valence_edge_eV": 3.96, "share_on_the_guest": 0.61}, "film's_strain_energy_eV": 6.36, "atoms_within_3.6_Å_of_the_guest_xyz": "O -0.15 -0.04 -1.82; O -2.04 0.62 0.53; O 1.02 1.74 1.09; Si 2.36 -0.97 0.39; O -0.93 -0.57 2.38; O -0.93 2.83 -0.25; Si -2.46 -0.29 1.86; Si 1.09 -0.14 -2.91; Si 0.61 3.10 0.17; Si -2.37 2.22 0.11; O 2.87 -0.05 1.72; Si 2.49 1.49 1.91; O -1.10 -3.29 0.54; O 2.14 1.03 -2.64; O 2.38 -2.53 0.83; O 1.62 -1.65 -2.75"}, "highest_top": {"distance_from_the_lowest_site_Å": 2.0, "film's_bonds_changed_since_then": "none", "neighbours_Å": "O 2.15, O 2.28, O 2.28, O 2.31, O 2.32, Si 2.34", "guest's_Bader_charge_e": 1.41, "cell's_moment_μB": 2.0, "guest's_Hirshfeld_moment_μB": 1.56, "highest_filled_level": {"over_the_film's_valence_edge_eV": 3.21, "share_on_the_guest": 0.67}, "lowest_empty_level": {"over_the_film's_valence_edge_eV": 4.62, "share_on_the_guest": 0.63}, "film's_strain_energy_eV": 4.22, "atoms_within_3.6_Å_of_the_guest_xyz": "O 0.75 -0.06 2.01; O -1.43 0.88 1.54; O 1.92 -0.99 -0.71; O -1.36 -1.66 -0.84; O 0.38 0.89 -2.10; Si 2.08 0.72 -0.80; Si -0.78 -0.08 2.72; O -2.38 1.88 -0.71; Si -2.82 1.16 0.66; O -1.31 -1.57 2.42; O 2.81 1.57 0.47; Si -0.62 -2.71 -1.93; O -3.40 -0.30 0.34; Si -3.02 -1.51 -0.68; O 0.79 -3.17 -1.30; Si 2.07 -0.84 2.73; Si 2.25 -2.58 -0.87; O 1.05 3.43 -0.24"}, "hops": [{"top_eV": 2.98, "neighbours_at_the_top_Å": "O 2.15, O 2.28, O 2.28, O 2.31, O 2.32, Si 2.34", "next_site_eV": 1.44, "neighbours_there_Å": "O 2.04, O 2.12, O 2.28, O 2.43, Si 2.53, O 2.56", "guest_moves_Å": 3.9, "film's_largest_move_Å": 1.6, "lesser_sites_passed": 5}, {"top_eV": 2.76, "top_is": "the highest point of a pull or a band, as no saddle converged", "neighbours_at_the_top_Å": "O 2.15, O 2.17, O 2.36, O 2.44, Si 2.51, O 2.58, O 2.89", "next_site_eV": 1.45, "neighbours_there_Å": "O 1.93, O 2.17, O 2.33, O 2.38, Si 2.46, O 2.83, O 2.83", "guest_moves_Å": 0.6, "film's_largest_move_Å": 1.2}, {"top_eV": 2.29, "neighbours_at_the_top_Å": "O 1.85, O 2.10, O 2.40, Si 2.49", "next_site_eV": 1.13, "neighbours_there_Å": "O 1.84, O 2.25, O 2.26, O 2.55, Si 2.60, O 2.79, O 2.90", "guest_moves_Å": 3.5, "film's_largest_move_Å": 1.2, "lesser_sites_passed": 3}, {"top_eV": 2.66, "neighbours_at_the_top_Å": "O 1.94, O 2.23, Si 2.35, O 2.36, O 2.72, O 2.86", "next_site_eV": 0.8, "neighbours_there_Å": "O 1.90, O 1.95, Si 2.37, O 2.38, O 2.69", "guest_moves_Å": 3.0, "film's_largest_move_Å": 1.3, "lesser_sites_passed": 1}, {"top_eV": 2.48, "neighbours_at_the_top_Å": "O 1.86, O 1.92, O 2.25, Si 2.42, O 2.48, O 2.91", "next_site_eV": 1.12, "neighbours_there_Å": "O 1.90, O 2.14, O 2.34, O 2.38, Si 2.56", "guest_moves_Å": 1.8, "film's_largest_move_Å": 1.6, "lesser_sites_passed": 2}, {"top_eV": 2.58, "top_is": "the highest point of a pull or a band, as no saddle converged", "neighbours_at_the_top_Å": "O 2.23, O 2.25, O 2.28, O 2.37, O 2.44", "next_site_eV": 1.93, "neighbours_there_Å": "O 1.84, O 2.13, O 2.30, Si 2.40, O 2.67", "guest_moves_Å": 2.3, "film's_largest_move_Å": 1.3, "lesser_sites_passed": 4}], "film's_bonds_changed_at_the_end": {"broken": {"Si–O": 1}, "made": {"Si–O": 1}}, "lasting_change_in_the_film_eV": 0.0}}, "cell 2": {"search": "5 paths that a learned potential proposed, 438 pulls (173 of them drawing together atoms of the film that had lost a bond) and 23 bands met 312 sites and 52 converged saddles, in 21,946 force calls, of which the last 7,460 gained little or nothing.", "barrier_eV": {"r²SCAN": 3.5, "r²SCAN+rVV10": 3.48, "PBEsol": 3.73, "HSE06": 3.48, "DD-PBE0": 3.44}, "r²SCAN": {"lowest_site": {"film's_bonds_changed": {"broken": {"Si–O": 4}, "made": {"Si–Si": 1, "Si–O": 1}}, "neighbours_Å": "O 1.85, O 1.87, O 1.90, O 2.15, Si 2.47, O 2.85", "cell's_moment_μB": 0, "highest_filled_level": {"over_the_film's_valence_edge_eV": 1.03, "share_on_the_guest": 0.25}, "lowest_empty_level": {"over_the_film's_valence_edge_eV": 3.71, "share_on_the_guest": 0.56}, "film's_strain_energy_eV": 13.8, "atoms_within_3.6_Å_of_the_guest_xyz": "O -0.56 0.53 1.68; O -0.60 -1.58 -0.80; O 0.14 1.46 -1.21; O 2.03 0.46 0.55; Si 1.99 -1.27 0.74; O -2.79 0.01 -0.59; O 1.24 -0.15 -2.81; Si 0.82 1.42 -2.69; Si -0.67 1.93 2.56; Si -0.55 -3.14 -1.23; O 2.07 -1.81 2.25"}, "highest_top": {"distance_from_the_lowest_site_Å": 6.7, "film's_bonds_changed_since_then": {"broken": {"Si–Si": 1, "Si–O": 1}, "made": {"Si–O": 4}}, "neighbours_Å": "O 2.22, O 2.25, O 2.30, O 2.30, O 2.77", "guest's_Bader_charge_e": 1.11, "cell's_moment_μB": 2.0, "guest's_Hirshfeld_moment_μB": 1.67, "highest_filled_level": {"over_the_film's_valence_edge_eV": 3.68, "share_on_the_guest": 0.5}, "lowest_empty_level": {"over_the_film's_valence_edge_eV": 5.01, "share_on_the_guest": 0.66}, "film's_strain_energy_eV": 1.56, "atoms_within_3.6_Å_of_the_guest_xyz": "O 0.87 1.73 1.09; O 0.27 1.94 -1.10; O 0.17 -2.27 -0.35; O -2.14 -0.73 0.44; O -1.77 0.49 -2.07; Si 1.89 -2.10 -0.60; Si -2.77 0.31 -0.77; Si -0.76 1.75 -2.40; O 2.49 -0.93 -1.54; Si 0.55 3.05 0.06; Si 0.69 1.93 2.73; O 2.56 -2.16 0.89; O 0.35 -2.76 2.17; O -3.06 1.76 -0.15; Si -0.20 -3.44 0.81; O -0.04 0.75 3.49"}, "hops": [{"top_eV": 3.34, "top_is": "the highest point of a pull or a band, as no saddle converged", "neighbours_at_the_top_Å": "O 2.14, O 2.14, O 2.20, O 2.52, O 2.53, O 2.80", "next_site_eV": 1.81, "neighbours_there_Å": "O 1.85, O 2.11, O 2.16, Si 2.42", "guest_moves_Å": 5.6, "film's_largest_move_Å": 2.1, "lesser_sites_passed": 7}, {"top_eV": 3.5, "neighbours_at_the_top_Å": "O 2.22, O 2.25, O 2.30, O 2.30, O 2.77", "next_site_eV": 1.59, "neighbours_there_Å": "O 1.81, O 2.16, Si 2.59, O 2.67", "guest_moves_Å": 1.6, "film's_largest_move_Å": 1.5, "lesser_sites_passed": 1}, {"top_eV": 3.39, "neighbours_at_the_top_Å": "O 1.98, O 2.12, O 2.40", "next_site_eV": 1.1, "neighbours_there_Å": "O 1.69, O 2.19, O 2.33, O 2.46, Si 2.54, Si 2.71", "guest_moves_Å": 0.8, "film's_largest_move_Å": 2.5}, {"top_eV": 3.32, "top_is": "the highest point of a pull or a band, as no saddle converged", "neighbours_at_the_top_Å": "O 2.22, O 2.28, O 2.29, O 2.31, Si 2.42, O 2.90", "next_site_eV": 1.08, "neighbours_there_Å": "O 1.72, O 2.22, O 2.27, O 2.28, Si 2.34, O 2.54", "guest_moves_Å": 3.8, "film's_largest_move_Å": 2.8, "lesser_sites_passed": 2}, {"top_eV": 2.74, "neighbours_at_the_top_Å": "O 1.83, O 2.14, O 2.26, O 2.30, O 2.43", "next_site_eV": 0.73, "neighbours_there_Å": "O 1.71, O 2.30, O 2.39, Si 2.42, O 2.47, O 2.68", "guest_moves_Å": 2.4, "film's_largest_move_Å": 1.8, "lesser_sites_passed": 5}, {"top_eV": 2.89, "neighbours_at_the_top_Å": "O 1.72, O 2.21, O 2.29, O 2.40, O 2.52", "next_site_eV": 2.57, "neighbours_there_Å": "O 1.72, O 1.86, O 1.87, Si 2.60", "guest_moves_Å": 2.8, "film's_largest_move_Å": 1.6, "lesser_sites_passed": 2}], "film's_bonds_changed_at_the_end": {"broken": {"Si–Si": 1, "Si–O": 6}, "made": {"Si–O": 6}}, "lasting_change_in_the_film_eV": 2.94}}}, "doubts": ["Some of these results are doubtful; see the notes after them."], "notes_on_the_results": {"doubts": ["At the highest top in cell 2, the state in r²SCAN, r²SCAN+rVV10, PBEsol, HSE06 and DD-PBE0 has a moment of about 2 μB, but the structure was found with 0.", "In cell 2 the single points put the barrier far from the search's own, so an electronic state probably differs.", "In cell 2 the guest leaves the film damaged, so a lower way probably exists, which may be a collective one."]}, "run_times": ["further relaxations at one charge, in r²SCAN at the searches' cutoff, in our DFT code, 2 runs (121 atoms): 111 to 157 s each on one H100.", "a stretch of the search for hops, in r²SCAN at the searches' cutoff, in our DFT code, 4 runs (121 atoms): 694 to 3,878 s each on one H100.", "searches for saddles and their ends with a learned potential, and not DFT, 4 runs (121 atoms): 593 to 726 s each on one shared H100.", "saddles from proposed paths, in r²SCAN at the searches' cutoff, in our DFT code, 2 runs (121 atoms): 187 to 543 s each on one H100.", "bands that could complete a lower chain, in r²SCAN at the searches' cutoff, in our DFT code (121 atoms): 111 s on one H100.", "single points in r²SCAN, with the search for lower states, in our DFT code, 7 runs (120 to 121 atoms): 127 to 1,825 s each on 8 vCPUs (AMD EPYC 9755).", "single points in r²SCAN, then r²SCAN+rVV10, then PBEsol, with the search for lower states, in our DFT code, 5 runs (121 atoms): 320 to 1,551 s each on 8 vCPUs (AMD EPYC 9755).", "single points in HSE06, then DD-PBE0, with the search for lower states, in our DFT code, 5 runs (121 atoms): 37 to 74 s each on one H100.", "relaxations of the film with the guest taken out, in r²SCAN at the searches' cutoff, in our DFT code, 2 runs (120 atoms): 332 to 459 s each on 4 vCPUs (AMD EPYC 9755)."]}